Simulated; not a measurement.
{"formula": "TlI3", "space_group": "Pnma", "property": "relaxed structure and formation energy", "method": {"name": "r²SCAN+rVV10", "program": "our DFT code", "known_error": "On compounds with a large volume per atom in our tests, it missed measured formation enthalpies by 0.06 eV per atom and volumes by 1.7% on average. Its competing phases and elements may have used one too. Put on one zero, their energies agreed within 0.13 meV per atom in nine of ten, but about one magnetic run in fifty ended in another state."}, "notes": ["A learned potential took the relaxation's first steps, and DFT finished it. No distortion of lower symmetry was looked for, except any that an order of spins or orbitals brings, so the crystal may be unstable against one.", "The values with spin–orbit coupling rest on a further run, with no atom moved. All the others leave it out. In our tests on six compounds, our DFT code and VASP differed by 0.01 eV per atom on average in the coupling's effect on the formation energy.", "The hull is built from a list of measured and predicted phases of these elements, in the same method. Most of those were relaxed by a learned potential and then loosely by DFT, which in a few left the potential's cell as it was.", "Without spin–orbit coupling, which lowers free atoms of Tl, Pb, Bi and Po, the cohesive energy is too high.", "A label such as I1 counts that element's sites, in the structure's order.", "The formation energy is relative to hcp Tl and solid I₂.", "The gap of a halide in r²SCAN+rVV10 is typically 25 to 35% too narrow, by our tests.", "With spin–orbit coupling a gap in r²SCAN+rVV10 is usually too narrow, so it needn't be nearer the real one than the gap without."], "structure": {"cell": {"a": 10.451, "b": 6.35, "c": 9.499}, "sites": [["Tl", "4c", 0.1682, 0.25, 0.0251], ["I", "4c", 0.1239, 0.25, 0.5421], ["I", "4c", 0.3497, 0.25, 0.3423], ["I", "4c", 0.4153, 0.25, 0.7633]], "relaxed_in": "r²SCAN+rVV10", "before_relaxation": {"source": "a calculated one from the Materials Project", "space_group": "Pnma", "cell": {"a": 10.544, "b": 6.475, "c": 9.766}, "sites": [["Tl", "4c", 0.1753, 0.25, 0.0245], ["I", "4c", 0.1263, 0.25, 0.5435], ["I", "4c", 0.3497, 0.25, 0.3495], ["I", "4c", 0.4182, 0.25, 0.767]]}}, "values": {"formation_energy_eV_per_atom": -0.383, "energy_above_hull_meV_per_atom": 0, "cohesive_energy_eV_per_atom": 2.06, "band_gap_eV": 1.67, "gap_is_direct": false, "least_direct_gap_eV": 1.77, "density_g_per_cm3": 6.16, "volume_Å3_per_atom": 39.4, "magnetic_order": "none", "formation_energy_with_spin_orbit_eV_per_atom": -0.335, "band_gap_with_spin_orbit_eV": 1.51, "least_direct_gap_with_spin_orbit_eV": 1.57, "dimensions_of_bonding": 3, "is_polar": false, "nearest_neighbours_Å": {"I–I": 2.86, "Tl–I": 3.56}, "neighbours": {"Tl": "10 I at 3.56 to 3.99 Å [1 more I at 4.61 Å]", "I1": "2 I at 2.86 and 3.03 Å (178° apart) and 2 Tl at 3.85 Å", "I2": "1 I at 3.03 Å and 4 Tl (2 at 3.56 and 2 at 3.62 Å)", "I3": "1 I at 2.86 Å and 4 Tl (1 at 3.59, 1 at 3.81 and 2 at 3.99 Å)"}, "lowest_mixture_of_other_formulas": [{"formula": "TlI", "space_group": "Cmcm", "share_of_atoms": 0.5, "formation_energy_eV_per_atom": -0.724, "structure_is_from": "the Materials Project"}, {"formula": "I2", "share_of_atoms": 0.5}]}, "notes_on_the_results": {"notes": ["Through its 10 I, Tl shares faces with 4 Tl, edges with 4 Tl, and corners with 4 Tl.", "Learned potentials relaxed some other structures of this formula and put them higher, and DFT didn't calculate them. The nearest are in space groups P2_1/c and C2/m, and are estimated to lie about 80 and 85 meV per atom higher.", "The relaxed crystal is itself among the listed phases, one from the Materials Project, and the Materials Project or the COD lists a sample in its space group.", "No moments survive from a start with parallel spins.", "The band gap is indirect, from a point near k = (0, 0.33, 0.49) to a point near k = (0, 0, 0.44). The least direct gap lies at a point near k = (0, 0.16, 0.42). Here k is in the reciprocal axes of the conventional cell."]}, "run_times": {"relaxation_and_ground_state": ["Our DFT code, r²SCAN+rVV10 single point, 2 runs (16 atoms): 15 s (12 k-points) and 36 s (16 k-points, spin-polarised) on 4 vCPUs (AMD EPYC).", "Our DFT code, r²SCAN+rVV10 relaxation, 2 runs (16 atoms): 13 s (60 k-points, 2 steps) and 23 s (16 k-points, 9 steps) on 16 vCPUs (AMD EPYC).", "Our DFT code, r²SCAN+rVV10 single point with band energies, 4 runs (16 atoms, 16 k-points): from 13 s (bands at 24 k-points) to 18 s (bands at 43 k-points) on 16 vCPUs (AMD EPYC), summing to 63 s.", "Our DFT code, r²SCAN+rVV10 single point with band energies (16 atoms, 16 k-points, bands at 7 k-points): 25 s on 4 vCPUs (AMD EPYC).", "Our DFT code, r²SCAN+rVV10+SOC single point with band energies, 2 runs (16 atoms, 12 k-points): 33 s (bands at 16 k-points) and 35 s (with a search for the band edges over many further k-points) on 16 vCPUs (AMD EPYC).", "Together these used 50 vCPU-minutes."]}}